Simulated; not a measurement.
{"material": "amorphous SiO₂/largely crystalline HfO₂ with an oxide layer of 75% Na and 25% Tb", "family": "dipole layers between amorphous silica and largely crystalline hafnia", "design": {"dopant": "Na", "codopant": "Tb", "share": 25}, "added_cations_1e14_per_cm2": {"Na": 5.44, "Tb": 1.81}, "method": "Learned potentials made this structure. NEP89 quenched the two films, and PET-MAD relaxed them, and then, with every mass set to 25 u, melted the middle of the stack at 5000 K, held it at 3200 K for 4.5 ps, cooled it to 1400 K in 9 ps and then to 100 K, and relaxed it. r²SCAN in our DFT code at 500 eV (PAW, Γ point, dipole correction) then relaxed it for up to 12 steps, towards 0.12 eV/Å. Atoms tagged 0 stayed where the potentials put them, and those tagged 2 moved as one body. The undoped stacks' and crystalline oxides' values were calculated beforehand in our DFT code, with the same PAW files. A threshold shift is the vacuum step of a blank, which is the same stack with a layer of HfO₂, less this stack's. The learned potential is poor for open 4f shells, so it melted Y in place of Tb, and only the DFT relaxation tells the two apart. There Tb is trivalent, with its 4f electrons held in the core, so their levels are left out of the gap.", "check_against_measurements": "This method missed its check: for six elements, differences between mean shifts were 0.32 V off, where 0.25 was allowed and predicting no change gives 0.44. That supports a large change's direction, and not its size. The other quantities are unchecked. No measured shift was compared for Na. No measured shift was compared for Tb.", "limits": "There is no silicon channel, gate metal or fixed charge, and the layer was put at the interface by hand. The potentials have no explicit long-range electrostatics. PET-MAD's energies favour large dipoles more than r²SCAN's do, so it probably exaggerates differences between layers. The slab's free faces can set its gap. The melt's height is fixed by an assumed volume for each oxide, which the added thickness mostly repeats.", "note": "This is one small glass. Its step scatters from glass to glass by 0.6 to 1.2 V, depending on the layer, so only the mean of many is a prediction. A state's shares are as our DFT code divides it among the atoms, and another division would give other shares.", "caution": "Some of these results are doubtful; see the notes after them.", "zero_of_the_shifts": "The blank only adds HfO₂ to HfO₂, which should shift nothing, yet its vacuum step lies 0.26 ± 0.05 V from that of the stack with no layer, for an unknown cause. So the zero of these shifts is unsure by about that much, and those from the blank were mostly more negative than the measured ones.", "threshold_shift_of_all_cells_V": {"mean": -1.317, "standard_error": 0.083, "cells": 126, "mean_from_the_stack_with_no_layer": -1.059}, "r2SCAN": {"vacuum_step_hafnia_less_silica_eV": -0.468, "slab_gap_eV": 4.374, "highest_filled_state_shares": {"Si": 0.0, "O": 0.96, "Hf": 0.04, "Na": 0.0, "Tb": 0.0}, "lowest_empty_state_shares": {"Si": 0.03, "O": 0.46, "Hf": 0.45, "Na": 0.05, "Tb": 0.01}, "threshold_shift_V": -0.78, "largest_force_left_eV_per_angstrom": 0.041, "dopants": {"Na": {"effective_coordination_number": 4.8, "oxygen_bond_angstrom": 2.461, "share_of_its_oxygens_on_Si": 0.48, "share_of_its_oxygens_on_Hf": 0.59}, "Tb": {"effective_coordination_number": 4.93, "oxygen_bond_angstrom": 2.245, "share_of_its_oxygens_on_Si": 0.7, "share_of_its_oxygens_on_Hf": 0.5}}, "Si_O_Si_bridges": 42, "oxygens_on_one_Si": 12, "O_O_bonds": 0}, "structure_from_the_learned_potentials": {"cell_angstrom": [10.5, 10.5, 28.0], "elements": "Si O O O O O O Si O Si O O Si O Si Si O O O O O O O Si O Si Si Si O Si O O Si O Si O O O Si Si O O O O O O Si Si O O O O O O Si Si O O O O O Si Si O O O O Si O Si O Si Hf O O Hf O O Hf Hf Hf O O Hf O O Hf O O O O O O Hf Hf O O Hf O O O O O O O O Hf O O Hf O O Hf Hf O O Hf O O O O O O Hf O Hf O O O Hf O O O Hf Hf Hf Hf O O O O O Hf Hf Na Tb O Tb Na Na O O O Na O O Na Na", "tags": "11101010101011101001100101010110001111101001011000011100110100110100000121111222111222112121221211121112111222122122121122212111121221212121222211111111111111", "positions_angstrom": [[9.395, 0.92, 13.014], [4.187, 1.077, 11.872], [1.879, 6.732, 14.24], [4.388, 4.452, 6.037], [1.935, 7.926, 11.663], [7.135, 4.186, 5.97], [3.211, 8.002, 16.11], [8.097, 5.47, 6.345], [0.001, 1.477, 11.849], [2.338, 1.19, 5.781], [6.488, 1.141, 9.755], [5.652, 2.505, 7.414], [4.723, 7.229, 9.426], [7.416, 6.906, 9.373], [8.94, 4.923, 11.515], [0.326, 8.301, 8.406], [7.519, 8.67, 11.265], [5.387, 7.601, 8.015], [7.51, 8.94, 6.948], [2.482, 5.631, 16.881], [3.29, 5.844, 12.152], [2.685, 3.723, 7.749], [7.8, 0.941, 7.539], [0.698, 2.74, 11.052], [9.202, 10.196, 5.393], [4.673, 5.188, 11.619], [0.176, 9.542, 5.724], [2.725, 7.169, 12.903], [9.549, 5.746, 5.644], [3.661, 2.339, 11.076], [9.168, 6.534, 11.275], [5.148, 8.707, 5.753], [6.307, 1.23, 8.186], [0.181, 9.492, 7.338], [2.642, 8.034, 10.195], [4.126, 5.782, 14.921], [9.565, 8.398, 9.436], [3.144, 6.719, 9.333], [7.346, 5.317, 9.055], [5.132, 10.328, 6.009], [8.073, 0.786, 12.164], [1.743, 5.409, 5.809], [5.978, 4.854, 8.251], [2.189, 2.814, 11.66], [0.517, 6.892, 7.616], [3.443, 1.924, 9.503], [5.04, 4.571, 14.366], [0.481, 6.482, 6.042], [0.49, 7.967, 5.256], [2.345, 2.781, 5.324], [3.814, 0.568, 5.464], [4.22, 8.608, 10.272], [1.598, 8.813, 9.277], [10.303, 4.068, 11.215], [2.765, 4.144, 6.179], [6.256, 7.944, 6.684], [7.814, 4.48, 10.367], [7.796, 7.457, 19.105], [8.501, 5.274, 7.921], [4.539, 3.707, 11.04], [6.557, 0.323, 5.346], [7.849, 10.387, 6.277], [2.86, 6.529, 15.564], [3.807, 8.294, 13.344], [1.267, 0.123, 5.152], [0.895, 2.433, 9.44], [5.297, 0.058, 7.635], [2.272, 2.344, 8.494], [1.971, 1.234, 7.365], [5.749, 4.013, 6.86], [7.004, 6.656, 6.065], [8.412, 7.695, 10.383], [10.148, 2.322, 22.413], [5.852, 10.308, 13.891], [2.312, 4.173, 19.144], [8.854, 5.7, 18.782], [9.962, 3.656, 18.665], [3.75, 4.071, 22.84], [2.308, 7.57, 21.318], [4.898, 5.82, 22.406], [0.218, 0.517, 15.584], [2.16, 2.49, 17.144], [1.723, 1.311, 14.651], [10.146, 5.822, 22.422], [6.148, 5.82, 20.821], [6.19, 0.569, 22.787], [0.875, 4.366, 17.395], [10.484, 4.124, 15.74], [8.998, 7.573, 22.848], [7.884, 0.54, 19.271], [9.002, 0.578, 22.848], [7.487, 2.739, 16.84], [8.999, 4.07, 22.843], [4.897, 9.317, 22.412], [2.86, 9.293, 17.811], [0.898, 9.315, 20.836], [5.155, 6.054, 17.576], [6.121, 4.198, 17.475], [2.633, 7.614, 19.07], [0.941, 4.073, 22.786], [9.675, 1.193, 17.19], [1.12, 9.767, 16.906], [0.0, 6.125, 17.921], [3.426, 9.318, 21.024], [7.508, 4.058, 19.135], [4.166, 3.223, 14.206], [6.166, 9.999, 18.77], [8.677, 2.323, 21.024], [0.942, 0.572, 22.786], [7.563, 7.572, 21.314], [9.183, 1.834, 14.375], [3.75, 7.57, 22.838], [10.149, 9.321, 22.423], [3.548, 5.79, 18.757], [8.676, 9.324, 21.037], [3.422, 5.82, 21.023], [4.771, 9.095, 14.894], [0.904, 2.321, 20.831], [6.317, 4.431, 15.32], [2.696, 0.471, 19.083], [0.896, 5.825, 20.834], [3.428, 2.319, 21.029], [6.191, 4.077, 22.786], [8.517, 2.27, 18.432], [3.75, 0.568, 22.842], [3.373, 1.953, 15.549], [7.744, 5.719, 17.082], [5.22, 1.114, 18.554], [5.63, 5.136, 12.93], [7.564, 0.573, 21.32], [4.928, 8.626, 18.03], [8.675, 5.823, 21.033], [6.19, 7.566, 22.782], [6.588, 7.472, 17.177], [7.561, 4.073, 21.314], [3.701, 2.401, 18.655], [4.897, 2.32, 22.419], [3.901, 0.063, 16.119], [6.151, 2.326, 20.836], [4.778, 4.09, 19.081], [0.94, 7.572, 22.796], [6.151, 9.316, 20.829], [2.312, 4.07, 21.314], [2.313, 0.569, 21.315], [9.453, 9.231, 18.602], [6.138, 10.463, 11.667], [4.623, 2.939, 16.862], [8.542, 3.86, 14.991], [2.03, 0.163, 12.634], [7.229, 6.986, 13.229], [7.282, 9.406, 17.216], [8.475, 4.746, 13.025], [6.192, 7.761, 15.275], [7.278, 0.681, 15.558], [10.116, 10.16, 13.811], [5.358, 6.186, 10.524], [8.827, 0.713, 9.848], [0.779, 1.383, 18.703]]}, "structure_after_r2SCAN": {"cell_angstrom": [10.5, 10.5, 28.0], "elements": "Si O O O O O O Si O Si O O Si O Si Si O O O O O O O Si O Si Si Si O Si O O Si O Si O O O Si Si O O O O O O Si Si O O O O O O Si Si O O O O O Si Si O O O O Si O Si O Si Hf O O Hf O O Hf Hf Hf O O Hf O O Hf O O O O O O Hf Hf O O Hf O O O O O O O O Hf O O Hf O O Hf Hf O O Hf O O O O O O Hf O Hf O O O Hf O O O Hf Hf Hf Hf O O O O O Hf Hf Na Tb O Tb Na Na O O O Na O O Na Na", "tags": "11101010101011101001100101010110001111101001011000011100110100110100000121111222111222112121221211121112111222122122121122212111121221212121222211111111111111", "positions_angstrom": [[9.645, 0.956, 12.99], [4.242, 1.152, 11.84], [2.25, 6.802, 14.251], [4.388, 4.452, 6.037], [2.097, 7.975, 11.725], [7.135, 4.186, 5.97], [3.634, 8.088, 16.022], [8.097, 5.47, 6.345], [0.134, 1.567, 11.776], [2.338, 1.19, 5.781], [6.532, 1.177, 9.754], [5.652, 2.505, 7.414], [4.722, 7.237, 9.406], [7.475, 6.966, 9.293], [9.042, 4.992, 11.438], [0.326, 8.301, 8.406], [7.526, 8.707, 11.241], [5.387, 7.601, 8.015], [7.51, 8.94, 6.948], [3.088, 5.674, 16.786], [3.544, 5.926, 12.134], [2.685, 3.723, 7.749], [7.8, 0.941, 7.539], [0.791, 2.837, 10.993], [9.202, 10.196, 5.393], [4.871, 5.209, 11.555], [0.176, 9.542, 5.724], [3.033, 7.266, 12.891], [9.549, 5.746, 5.644], [3.737, 2.412, 11.028], [9.209, 6.613, 11.216], [5.148, 8.707, 5.753], [6.307, 1.23, 8.186], [0.181, 9.492, 7.338], [2.671, 8.034, 10.202], [4.61, 5.959, 14.771], [9.566, 8.481, 9.414], [3.153, 6.7, 9.359], [7.339, 5.366, 9.05], [5.132, 10.328, 6.009], [8.265, 0.753, 12.233], [1.743, 5.409, 5.809], [5.978, 4.854, 8.251], [2.284, 2.977, 11.572], [0.517, 6.892, 7.616], [3.47, 1.94, 9.478], [5.466, 4.683, 14.24], [0.481, 6.482, 6.042], [0.49, 7.967, 5.256], [2.345, 2.781, 5.324], [3.814, 0.568, 5.464], [4.238, 8.62, 10.226], [1.594, 8.778, 9.3], [10.401, 4.172, 11.065], [2.765, 4.144, 6.179], [6.256, 7.944, 6.684], [7.85, 4.549, 10.366], [8.403, 7.568, 18.898], [8.501, 5.274, 7.921], [4.669, 3.74, 10.971], [6.557, 0.323, 5.346], [7.849, 10.387, 6.277], [3.326, 6.607, 15.484], [4.133, 8.405, 13.273], [1.267, 0.123, 5.152], [0.907, 2.443, 9.402], [5.297, 0.058, 7.635], [2.272, 2.344, 8.494], [1.971, 1.234, 7.365], [5.749, 4.013, 6.86], [7.004, 6.656, 6.065], [8.421, 7.757, 10.335], [10.812, 2.43, 22.23], [5.917, 10.644, 13.944], [2.948, 4.253, 18.985], [9.455, 5.816, 18.575], [10.551, 3.796, 18.531], [4.414, 4.178, 22.656], [2.971, 7.677, 21.135], [5.562, 5.926, 22.223], [0.655, 0.526, 15.493], [2.76, 2.595, 16.985], [2.187, 1.273, 14.587], [10.81, 5.929, 22.238], [6.812, 5.928, 20.638], [6.854, 0.676, 22.604], [1.469, 4.436, 17.255], [11.115, 4.218, 15.574], [9.662, 7.68, 22.665], [8.522, 0.636, 19.077], [9.665, 0.686, 22.664], [8.059, 2.849, 16.701], [9.663, 4.177, 22.66], [5.561, 9.424, 22.228], [3.371, 9.419, 17.704], [1.561, 9.422, 20.653], [5.779, 6.176, 17.424], [6.679, 4.285, 17.284], [3.306, 7.703, 18.924], [1.605, 4.18, 22.603], [10.3, 1.425, 17.054], [1.569, 9.83, 16.87], [0.604, 6.233, 17.723], [4.089, 9.426, 20.841], [8.102, 4.196, 18.945], [4.535, 3.378, 14.1], [6.826, 10.042, 18.594], [9.341, 2.43, 20.841], [1.605, 0.679, 22.603], [8.227, 7.679, 21.131], [9.546, 1.9, 14.327], [4.414, 7.677, 22.655], [10.812, 9.428, 22.24], [4.18, 5.874, 18.614], [9.34, 9.431, 20.854], [4.086, 5.927, 20.839], [5.131, 9.157, 14.874], [1.568, 2.428, 20.647], [6.769, 4.544, 15.155], [3.267, 0.596, 18.939], [1.56, 5.932, 20.651], [4.092, 2.426, 20.846], [6.855, 4.184, 22.603], [9.094, 2.406, 18.306], [4.414, 0.675, 22.659], [3.878, 1.984, 15.394], [8.366, 5.805, 16.832], [5.836, 1.136, 18.461], [5.958, 5.189, 12.752], [8.228, 0.68, 21.136], [5.559, 8.769, 17.708], [9.339, 5.93, 20.85], [6.854, 7.674, 22.599], [7.209, 7.583, 16.926], [8.225, 4.18, 21.131], [4.325, 2.455, 18.476], [5.56, 2.427, 22.235], [4.286, 0.105, 16.148], [6.814, 2.434, 20.653], [5.4, 4.154, 18.876], [1.604, 7.679, 22.613], [6.815, 9.423, 20.646], [2.976, 4.177, 21.13], [2.977, 0.676, 21.132], [10.113, 9.302, 18.425], [6.253, 10.564, 11.714], [5.255, 2.89, 16.678], [9.098, 4.001, 14.948], [2.229, 0.132, 12.56], [7.578, 7.005, 13.151], [7.956, 9.492, 17.005], [8.726, 4.803, 12.976], [6.693, 7.938, 15.056], [7.576, 0.89, 15.433], [10.466, 10.215, 13.708], [5.469, 6.193, 10.405], [8.906, 0.807, 9.828], [1.364, 1.51, 18.572]]}, "notes_on_the_results": {"known_limit": "Where our DFT code holds a lanthanide's 4f shell in the core, it uses pslibrary's PAW files with an added f projector. That projector was set by agreement with VASP, so a repeat in VASP isn't wholly independent. "}, "run_times": ["melt and quench of 2 cells with the learned potential PET-MAD, 64 runs (158 atoms): 2,491 to 6,196 s each on 4 vCPUs (AMD EPYC, Intel Xeon).", "r²SCAN relaxation in our DFT code, 127 runs (158 atoms): 100 to 1,220 s each on 16 vCPUs (AMD EPYC, Intel Xeon).", "HSE06 single point in our DFT code, 4 runs (158 atoms): 748 to 918 s each on 16 vCPUs (Intel Xeon)."]}